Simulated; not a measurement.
{"material": "amorphous SiO₂/largely crystalline HfO₂ with an oxide layer of 75% Nb and 25% Li", "family": "dipole layers between amorphous silica and largely crystalline hafnia", "design": {"dopant": "Li", "codopant": "Nb", "share": 75}, "added_cations_1e14_per_cm2": {"Li": 1.81, "Nb": 5.44}, "method": "Learned potentials made this structure. NEP89 quenched the two films, and PET-MAD relaxed them, and then, with every mass set to 25 u, melted the middle of the stack at 5000 K, held it at 3200 K for 4.5 ps, cooled it to 1400 K in 9 ps and then to 100 K, and relaxed it. r²SCAN at 500 eV (PAW, Γ point, dipole correction) then relaxed it for up to 12 steps, towards 0.12 eV/Å. Atoms tagged 0 stayed where the potentials put them, and those tagged 2 moved as one body. The undoped stacks' and crystalline oxides' values were calculated beforehand in the DFT code, with the same PAW files. A threshold shift is the vacuum step of a blank, which is the same stack with a layer of HfO₂, less this stack's.", "check_against_measurements": "This method missed its check: for six elements, differences between mean shifts were 0.32 V off, where 0.25 was allowed and predicting no change gives 0.44. That supports a large change's direction, and not its size. The other quantities are unchecked. No measured shift was compared for Li. No measured shift was compared for Nb.", "limits": "There is no silicon channel, gate metal or fixed charge, and the layer was put at the interface by hand. The potentials have no explicit long-range electrostatics. PET-MAD's energies favour large dipoles more than r²SCAN's do, so it probably exaggerates differences between layers. The slab's free faces can set its gap. The melt's height is fixed by an assumed volume for each oxide, which the added thickness mostly repeats.", "note": "This is one small glass. Its step scatters from glass to glass by 0.6 to 1.2 V, depending on the layer, so only the mean of many is a prediction. A state's shares are as the DFT code divides it among the atoms, and another division would give other shares.", "zero_of_the_shifts": "The blank only adds HfO₂ to HfO₂, which should shift nothing, yet its vacuum step lies 0.26 ± 0.05 V from that of the stack with no layer, for an unknown cause. So the zero of these shifts is unsure by about that much, and those from the blank were mostly more negative than the measured ones.", "threshold_shift_of_all_cells_V": {"mean": -0.38, "standard_error": 0.066, "cells": 128, "mean_from_the_stack_with_no_layer": -0.116}, "r2SCAN": {"vacuum_step_hafnia_less_silica_eV": -1.728, "slab_gap_eV": 3.698, "highest_filled_state_shares": {"O": 0.95, "Si": 0.01, "Hf": 0.03, "Nb": 0.01, "Li": 0.0}, "lowest_empty_state_shares": {"O": 0.31, "Si": 0.01, "Hf": 0.05, "Nb": 0.63, "Li": 0.0}, "threshold_shift_V": -0.101, "largest_force_left_eV_per_angstrom": 0.075, "dopants": {"Li": {"effective_coordination_number": 4.3, "oxygen_bond_angstrom": 2.086, "share_of_its_oxygens_on_Si": 0.3, "share_of_its_oxygens_on_Hf": 0.6}, "Nb": {"effective_coordination_number": 4.84, "oxygen_bond_angstrom": 1.919, "share_of_its_oxygens_on_Si": 0.19, "share_of_its_oxygens_on_Hf": 0.63}}, "Si_O_Si_bridges": 44, "oxygens_on_one_Si": 8, "O_O_bonds": 0}, "structure_from_the_learned_potentials": {"cell_angstrom": [10.5, 10.5, 29.0], "elements": "O O Si O O Si O O O O Si Si O Si O O Si Si Si O Si O O O Si Si O O O O Si Si O O O O Si O O O O O Si O Si Si O Si O O O O Si O O O O O O O O Si O Si Si Si O O Si O O O O O Hf O O O O O O Hf Hf Hf Hf O Hf Hf O O O O O O O Hf O Hf O O O O O O Hf O Hf Hf O O Hf O Hf O O O O O Hf Hf Hf O O Hf O O O Hf O O O Hf Hf O O Hf O O O O Hf Hf O O O Nb O Nb O Li Nb Nb O O O O Nb Nb O O O O O O Li O O O", "tags": "100111001101111001110010100101000110100000010100001100010110011111110101211221212111122111112222212112211222112221221111111122221112212212112222111111111111111111111111", "positions_angstrom": [[7.283, 6.66, 13.709], [4.109, 6.675, 7.345], [1.584, 4.051, 7.868], [7.49, 1.233, 13.322], [6.694, 5.802, 11.242], [1.302, 5.466, 10.665], [2.352, 7.379, 5.591], [8.678, 5.124, 7.485], [3.956, 1.546, 10.209], [8.647, 3.66, 9.536], [1.629, 8.667, 6.312], [7.215, 7.043, 12.139], [2.809, 7.751, 15.046], [1.367, 8.573, 9.535], [8.029, 3.854, 12.215], [1.655, 8.47, 7.938], [7.398, 9.168, 8.401], [8.62, 0.067, 13.659], [7.73, 2.224, 12.066], [1.241, 2.914, 13.356], [3.836, 0.393, 6.17], [2.869, 3.189, 7.4], [6.416, 2.045, 11.121], [0.127, 3.354, 7.704], [4.767, 8.321, 11.028], [7.943, 5.652, 6.121], [7.91, 9.407, 5.301], [10.425, 9.037, 10.107], [6.96, 10.434, 7.481], [4.822, 9.572, 9.973], [5.672, 6.67, 7.764], [6.789, 10.482, 5.86], [5.194, 10.15, 5.62], [2.351, 9.89, 9.788], [9.788, 0.819, 14.406], [5.534, 3.272, 6.526], [9.031, 9.018, 10.926], [0.074, 8.82, 5.824], [6.182, 8.06, 8.46], [6.534, 6.389, 6.433], [7.602, 4.289, 5.249], [2.514, 9.981, 5.918], [3.943, 3.288, 6.17], [3.559, 8.596, 12.081], [9.007, 8.393, 6.027], [4.858, 2.5, 11.155], [3.984, 0.674, 7.775], [2.973, 6.073, 6.339], [8.116, 2.613, 7.151], [3.692, 1.853, 5.416], [2.981, 4.514, 14.496], [1.77, 4.473, 9.458], [9.042, 3.619, 7.999], [3.614, 4.779, 5.516], [7.008, 1.477, 5.216], [1.49, 7.041, 10.193], [8.846, 6.849, 5.474], [10.294, 4.91, 11.073], [5.592, 4.436, 14.114], [8.65, 8.45, 7.625], [5.913, 5.393, 8.733], [3.75, 0.162, 9.37], [9.232, 2.066, 11.355], [9.208, 3.722, 11.049], [1.666, 4.46, 13.493], [5.438, 5.474, 10.297], [8.624, 7.537, 11.481], [4.488, 6.822, 10.404], [7.038, 2.917, 5.985], [7.895, 9.56, 9.879], [1.665, 5.462, 7.09], [4.746, 4.068, 10.717], [0.511, 6.087, 23.778], [4.346, 2.298, 12.716], [2.805, 4.455, 19.674], [8.151, 7.828, 21.769], [5.43, 0.832, 21.964], [6.301, 9.611, 16.892], [8.195, 2.576, 23.724], [3.811, 9.701, 20.074], [0.505, 2.587, 23.783], [1.058, 1.525, 14.84], [3.053, 7.628, 19.575], [7.672, 8.192, 16.111], [5.28, 5.96, 17.995], [0.504, 9.589, 23.784], [6.903, 4.327, 23.351], [8.208, 7.822, 19.656], [6.107, 6.906, 16.21], [0.375, 5.181, 14.246], [6.413, 3.826, 19.134], [2.948, 2.168, 15.476], [8.151, 4.325, 21.766], [8.195, 9.573, 23.73], [5.43, 4.332, 21.961], [1.653, 7.838, 23.355], [0.18, 0.835, 21.967], [2.793, 1.024, 19.652], [2.901, 7.844, 21.768], [9.08, 0.804, 17.966], [0.802, 0.789, 16.772], [8.151, 0.824, 21.771], [5.43, 7.836, 21.963], [6.418, 1.208, 18.759], [5.34, 2.729, 17.836], [0.178, 7.837, 21.968], [4.315, 2.583, 22.25], [6.901, 7.828, 23.354], [4.067, 0.836, 18.046], [0.464, 3.197, 16.165], [1.651, 0.837, 23.358], [8.2, 6.072, 23.724], [9.566, 2.582, 22.253], [3.991, 2.623, 20.142], [5.754, 2.581, 23.778], [2.946, 9.589, 23.729], [6.145, 4.513, 16.76], [1.771, 6.101, 19.822], [8.219, 4.488, 19.504], [0.036, 9.76, 17.877], [0.005, 2.318, 18.027], [9.141, 2.563, 20.002], [6.829, 9.464, 19.774], [8.109, 0.7, 19.687], [2.902, 4.335, 21.765], [2.952, 6.087, 23.719], [2.949, 2.59, 23.727], [9.568, 6.081, 22.252], [4.345, 5.968, 20.034], [9.29, 6.152, 20.154], [4.941, 8.053, 18.572], [9.564, 9.584, 22.256], [6.9, 0.827, 23.356], [9.404, 9.547, 20.079], [5.758, 6.081, 23.775], [4.318, 6.084, 22.247], [5.499, 2.213, 15.799], [0.18, 4.332, 21.967], [8.754, 8.502, 17.792], [0.944, 0.543, 19.239], [1.656, 4.335, 23.353], [4.314, 9.585, 22.254], [5.753, 9.58, 23.782], [2.901, 0.841, 21.772], [3.306, 6.67, 17.602], [4.297, 2.942, 14.493], [7.897, 9.503, 14.647], [9.876, 4.84, 15.843], [0.38, 8.602, 16.209], [6.158, 0.354, 15.266], [5.403, 9.886, 18.485], [6.87, 5.278, 15.126], [2.064, 5.224, 12.091], [6.142, 8.259, 11.889], [7.086, 6.331, 18.901], [4.725, 9.994, 14.454], [3.282, 9.199, 13.865], [1.785, 7.421, 16.611], [1.611, 2.968, 19.031], [3.89, 4.192, 17.916], [8.686, 6.372, 15.979], [9.302, 4.089, 17.831], [8.317, 4.032, 15.075], [1.949, 10.437, 13.924], [2.352, 4.159, 16.424], [1.694, 8.535, 18.334], [0.902, 5.808, 16.755], [9.084, 9.928, 12.251]]}, "structure_after_r2SCAN": {"cell_angstrom": [10.5, 10.5, 29.0], "elements": "O O Si O O Si O O O O Si Si O Si O O Si Si Si O Si O O O Si Si O O O O Si Si O O O O Si O O O O O Si O Si Si O Si O O O O Si O O O O O O O O Si O Si Si Si O O Si O O O O O Hf O O O O O O Hf Hf Hf Hf O Hf Hf O O O O O O O Hf O Hf O O O O O O Hf O Hf Hf O O Hf O Hf O O O O O Hf Hf Hf O O Hf O O O Hf O O O Hf Hf O O Hf O O O O Hf Hf O O O Nb O Nb O Li Nb Nb O O O O Nb Nb O O O O O O Li O O O", "tags": "100111001101111001110010100101000110100000010100001100010110011111110101211221212111122111112222212112211222112221221111111122221112212212112222111111111111111111111111", "positions_angstrom": [[7.527, 6.812, 13.59], [4.109, 6.675, 7.345], [1.584, 4.051, 7.868], [7.671, 1.305, 13.274], [6.787, 5.853, 11.195], [1.388, 5.538, 10.619], [2.352, 7.379, 5.591], [8.678, 5.124, 7.485], [4.047, 1.565, 10.218], [8.698, 3.74, 9.541], [1.629, 8.667, 6.312], [7.34, 7.126, 12.021], [3.107, 7.986, 14.976], [1.418, 8.63, 9.514], [8.109, 3.905, 12.174], [1.655, 8.47, 7.938], [7.398, 9.168, 8.401], [8.886, 0.203, 13.539], [7.845, 2.278, 11.994], [1.488, 3.125, 13.25], [3.836, 0.393, 6.17], [2.869, 3.189, 7.4], [6.544, 2.057, 11.043], [0.127, 3.354, 7.704], [4.851, 8.358, 10.976], [7.943, 5.652, 6.121], [7.91, 9.407, 5.301], [10.474, 9.14, 9.988], [6.96, 10.434, 7.481], [4.892, 9.602, 9.916], [5.672, 6.67, 7.764], [6.789, 10.482, 5.86], [5.194, 10.15, 5.62], [2.413, 9.926, 9.776], [10.066, 0.996, 14.216], [5.534, 3.272, 6.526], [9.11, 9.105, 10.827], [0.074, 8.82, 5.824], [6.182, 8.06, 8.46], [6.534, 6.389, 6.433], [7.602, 4.289, 5.249], [2.514, 9.981, 5.918], [3.943, 3.288, 6.17], [3.672, 8.688, 12.037], [9.007, 8.393, 6.027], [4.986, 2.516, 11.131], [3.984, 0.674, 7.775], [2.973, 6.073, 6.339], [8.116, 2.613, 7.151], [3.692, 1.853, 5.416], [3.258, 4.725, 14.37], [1.806, 4.5, 9.437], [9.042, 3.619, 7.999], [3.614, 4.779, 5.516], [7.008, 1.477, 5.216], [1.522, 7.111, 10.164], [8.846, 6.849, 5.474], [10.404, 4.97, 11.094], [5.849, 4.63, 14.042], [8.65, 8.45, 7.625], [5.913, 5.393, 8.733], [3.807, 0.193, 9.363], [9.362, 2.143, 11.311], [9.309, 3.799, 11.032], [1.928, 4.661, 13.401], [5.499, 5.501, 10.303], [8.73, 7.609, 11.334], [4.546, 6.846, 10.406], [7.038, 2.917, 5.985], [7.919, 9.634, 9.845], [1.665, 5.462, 7.09], [4.839, 4.087, 10.728], [0.926, 6.464, 23.616], [4.563, 2.359, 12.712], [3.158, 4.831, 19.525], [8.566, 8.205, 21.607], [5.846, 1.21, 21.802], [6.651, 9.926, 16.753], [8.611, 2.953, 23.562], [4.197, 10.069, 19.923], [0.921, 2.964, 23.621], [1.316, 1.733, 14.701], [3.428, 8.001, 19.428], [7.976, 8.414, 16.032], [5.621, 6.3, 17.844], [0.919, 9.966, 23.622], [7.318, 4.704, 23.189], [8.542, 8.162, 19.512], [6.394, 7.156, 16.052], [0.669, 5.435, 14.145], [6.818, 4.139, 19.057], [3.201, 2.398, 15.417], [8.566, 4.702, 21.604], [8.611, 9.95, 23.568], [5.846, 4.709, 21.799], [2.068, 8.215, 23.193], [0.596, 1.212, 21.805], [3.161, 1.394, 19.494], [3.316, 8.221, 21.606], [9.425, 1.134, 17.833], [1.11, 1.048, 16.632], [8.566, 1.201, 21.609], [5.846, 8.213, 21.801], [6.774, 1.532, 18.627], [5.683, 3.076, 17.787], [0.594, 8.214, 21.806], [4.73, 2.96, 22.088], [7.317, 8.205, 23.192], [4.414, 1.166, 17.9], [0.757, 3.439, 16.015], [2.066, 1.214, 23.196], [8.616, 6.449, 23.562], [9.982, 2.959, 22.091], [4.406, 2.985, 19.951], [6.17, 2.958, 23.616], [3.362, 9.966, 23.567], [6.514, 4.784, 16.69], [2.139, 6.474, 19.706], [8.609, 4.839, 19.362], [0.372, 10.056, 17.766], [0.376, 2.613, 17.897], [9.549, 2.911, 19.856], [7.196, 9.815, 19.636], [8.471, 1.05, 19.543], [3.317, 4.712, 21.603], [3.367, 6.464, 23.557], [3.364, 2.968, 23.565], [9.984, 6.458, 22.09], [4.714, 6.322, 19.89], [9.664, 6.518, 19.997], [5.317, 8.395, 18.433], [9.98, 9.961, 22.094], [7.315, 1.204, 23.194], [9.781, 9.898, 19.916], [6.173, 6.458, 23.613], [4.734, 6.461, 22.085], [5.777, 2.484, 15.74], [0.596, 4.709, 21.805], [9.089, 8.813, 17.668], [1.314, 0.904, 19.083], [2.071, 4.712, 23.191], [4.729, 9.962, 22.092], [6.168, 9.958, 23.62], [3.317, 1.218, 21.61], [3.651, 7.019, 17.506], [4.552, 3.136, 14.436], [8.238, 9.623, 14.542], [10.17, 5.096, 15.737], [0.687, 8.851, 16.118], [6.465, 0.627, 15.098], [5.763, 10.237, 18.334], [7.155, 5.472, 14.999], [2.265, 5.371, 11.973], [6.244, 8.316, 11.803], [7.45, 6.667, 18.737], [5.058, 10.19, 14.293], [3.573, 9.409, 13.788], [2.078, 7.675, 16.528], [2.004, 3.31, 18.868], [4.242, 4.556, 17.774], [8.998, 6.624, 15.875], [9.67, 4.406, 17.692], [8.63, 4.259, 14.96], [2.269, 10.675, 13.837], [2.628, 4.397, 16.289], [2.026, 8.856, 18.221], [1.252, 6.031, 16.655], [9.251, 10.019, 12.133]]}, "run_times": ["melt and quench of 2 cells with the learned potential PET-MAD, 64 runs (168 atoms): 2,368 to 6,025 s each on 4 vCPUs (AMD EPYC, Intel Xeon).", "r²SCAN relaxation, 128 runs (168 atoms): 86 to 1,017 s each on 16 vCPUs (AMD EPYC, Intel Xeon).", "HSE06 single point, 4 runs (168 atoms): 381 to 480 s each on 16 vCPUs (AMD EPYC)."]}